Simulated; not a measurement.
{"formula": "YbBe13", "space_group": "Fm-3c", "property": "Bader charges", "method": {"name": "r²SCAN, with Bader's analysis of the density", "program": "our DFT code", "known_error": "In our tests on over 100 crystals, our DFT code's and VASP's mean charges of an element differed by 0.01 e in the median, and by about 0.3 e at most, in perchlorates, where our DFT code's match a calculation with all the electrons."}, "notes": ["Sites are numbered by element in the order of the structure's list, and are given only where an element's atoms differ by 0.05 e or more.", "A Bader charge is not an oxidation state: in a salt it's usually smaller, and in an alloy it also counts how the atoms share the space.", "Our own script averages the atoms' charges, and gives any maximum of the density on a bond between two like atoms of a non-metal or metalloid to those atoms.", "Electrons between the atoms, as in an electride, count as an atom's unless the density has a maximum there.", "The values leave out spin–orbit coupling.", "The remaining notes are on the crystal's structure and ground state.", "r²SCAN binds trivalent Yb too weakly, by about 0.6 eV for each Yb atom beyond its usual error, and divalent YbCl₂ by 0.4, in our tests against measurement. It also puts Yb's filled 4f levels too high, which narrows the gap of a compound of divalent Yb or closes it."], "structure": {"cell": {"a": 10.161}, "sites": [["Yb", "8a", 0.25, 0.25, 0.25], ["Be", "8b", 0, 0, 0], ["Be", "96i", 0, 0.1137, 0.1769]], "relaxed_in": "r²SCAN", "starting_structure": "a calculated one from the Materials Project"}, "values": {"mean_charges_e": {"Yb": 1.39, "Be": -0.11}, "charges_of_unlike_sites_e": {"Be1": -6.81, "Be2": 0.45}, "mean_basin_volumes_Å3": {"Yb": 14.7, "Be": 9.0}}, "ground_state": {"method": "r²SCAN", "program": "our DFT code", "energy_above_hull_meV_per_atom": 0, "magnetic_order": "none"}, "notes_on_the_results": {"notes": ["The remaining notes are on the crystal's structure and ground state.", "Spin–orbit coupling takes the ground state's density of states at the Fermi level from 0.19 to 0.32 per eV per atom."]}, "run_times": {"this_property": ["Our DFT code, r²SCAN single point with Bader charges (28 atoms, 7×7×7 k-mesh): 7.0 min on 4 vCPUs (AMD EPYC)."]}}